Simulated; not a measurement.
{"formula": "Ba2As2O5", "space_group": "P2_1/c", "property": "lattice thermal conductivity", "of": {"temperature_K": 300}, "method": {"name": "the phonons' Boltzmann equation with three-phonon, four-phonon and isotope scattering, and wave-like tunnelling between branches, on forces from r²SCAN", "program": "The DFT code, phono3py 4.13 and FourPhonon 1.3, with our own scripts for the force constants", "known_error": "In our test of r²SCAN near 300 K on 7 crystals with such strongly damped phonons, it was typically a factor of 1.4 from the measured value, and mostly too low."}, "notes": ["The crystal is taken as perfectly ordered, and any mixing of its elements on one kind of site, as in a solid solution, would usually lower the conductivity, and greatly if their masses differ widely.", "The conductivity is a mean over directions, for the perfect lattice as it is at 0 K, whether or not that survives to this temperature.", "The force constants were fitted to the forces in 78 randomly displaced supercells, with Born charges found by perturbation theory with r²SCAN.", "The strongest bonds set the cubic forces' share, which says little of a loosely held atom.", "The carriers' medians are weighted by the heat that each mode carries, and that of the free path needn't be the product of the other two. These medians follow whichever modes still carry the heat, so more scattering can raise them.", "Branches are counted from the lowest at each wavevector.", "The phonons' mesh has 441 wavevectors, and a listed mode's share of the heat is that of all its equivalent wavevectors together. The modes nearest Γ also stand for the longer waves that the mesh misses, so their shares, and those of the lowest frequencies, depend on the mesh. The four-phonon rates are sampled at random, so the lifetime and share of a mode that is scattered mostly that way can be far off.", "Tunnelling between branches is in the conductivity, and is left out of the shares of the heat and of the medians.", "Wavevectors q are in the reciprocal axes of the conventional cell.", "The remaining notes are on the crystal's structure and ground state.", "The gap in r²SCAN is typically 20 to 30% too narrow, by our tests."], "caution": "Some of these results are doubtful; see the notes after them.", "values": {"conductivity_W_per_m_K": 1.3, "conductivity_by_axis_W_per_m_K": {"a": 1.6, "b": 1.3, "c": 1.1}, "principal_conductivities_W_per_m_K": [0.97, 1.3, 1.7], "isotopically_pure_conductivity_W_per_m_K": 1.3, "conductivity_in_100_nm_grains_W_per_m_K": 1.1, "conductivity_by_axis_within_one_100_nm_grain_W_per_m_K": {"a": 1.4, "b": 1.1, "c": 0.97}, "frequency_below_which_heat_is_carried_in_100_nm_grains_cm-1": {"50%": 47, "90%": 194}, "percent_of_heat_by_the_lowest_three_branches_in_100_nm_grains": 54, "lattice_thermal_diffusivity_mm2_per_s": 0.69, "isochoric_heat_capacity_MJ_per_m3_K": 1.94, "heat_carriers": {"median_free_path_nm": 9.4, "median_speed_km_per_s": 1.9, "median_lifetime_ps": 4.4, "percent_of_heat_capacity_that_carries_half_the_heat": 1.1}, "frequency_below_which_heat_is_carried_cm-1": {"50%": 40, "90%": 127}, "percent_of_heat_by_frequency_cm-1": {"0 to 50": 61, "50 to 100": 25, "100 to 150": 4, "150 to 200": 1, "200 to 250": 0, "250 to 300": 1, "300 to 350": 1, "350 to 400": 2, "over 400": 4}, "percent_of_heat_by_branch": {"1": 18, "2": 23, "3": 21, "4": 10, "5": 4, "6": 3, "7 to 54": 22}, "modes_that_carry_the_most_heat": [{"branch": 3, "at": "q = (0, 0, 1/9)", "equivalent_wavevectors": 2, "frequency_cm-1": 21, "speed_km_per_s": 4.0, "lifetime_ps": 25, "percent_of_heat": 3.7}, {"branch": 2, "at": "q = (0, 1/7, 0)", "equivalent_wavevectors": 2, "frequency_cm-1": 15, "speed_km_per_s": 2.4, "lifetime_ps": 51, "percent_of_heat": 3.0}, {"branch": 1, "at": "q = (1/7, 0, 0)", "equivalent_wavevectors": 2, "frequency_cm-1": 12, "speed_km_per_s": 1.9, "lifetime_ps": 72, "percent_of_heat": 3.0}, {"branch": 2, "at": "q = (0, 1/7, 1/9)", "equivalent_wavevectors": 4, "frequency_cm-1": 21, "speed_km_per_s": 2.4, "lifetime_ps": 21, "percent_of_heat": 2.1}, {"branch": 3, "at": "q = (1/7, 0, 0)", "equivalent_wavevectors": 2, "frequency_cm-1": 33, "speed_km_per_s": 4.5, "lifetime_ps": 8.6, "percent_of_heat": 2.0}, {"branch": 3, "at": "q = (1/7, 1/7, 0)", "equivalent_wavevectors": 4, "frequency_cm-1": 38, "speed_km_per_s": 3.6, "lifetime_ps": 7.4, "percent_of_heat": 1.8}, {"branch": 3, "at": "q = (0, 1/7, 0)", "equivalent_wavevectors": 2, "frequency_cm-1": 29, "speed_km_per_s": 4.3, "lifetime_ps": 9.2, "percent_of_heat": 1.8}, {"branch": 2, "at": "q = (1/7, 1/7, 0)", "equivalent_wavevectors": 4, "frequency_cm-1": 28, "speed_km_per_s": 3.1, "lifetime_ps": 9.2, "percent_of_heat": 1.6}], "heat_capacity_weighted_anharmonic_linewidth_percent_of_frequency": 6.5, "cubic_forces_at_classical_thermal_displacements_percent_of_harmonic": 17, "four_phonon_percent_of_heat_carrying_phonons_scattering": 17, "tunnelling_percent_of_conductivity": 23}, "structure": {"cell": {"a": 6.857, "b": 7.375, "c": 6.328, "beta": 90.42}, "sites": [["Ba", "4e", 0.3407, 0.0614, 0.2611], ["As", "4e", 0.1525, 0.6016, 0.2837], ["O", "2a", 0, 0, 0], ["O", "4e", 0.2865, 0.0856, 0.697], ["O", "4e", 0.3365, 0.7019, 0.4375]], "relaxed_in": "r²SCAN", "starting_structure": "a guess, made by putting other elements into another crystal's structure, and relaxing or resizing it with learned potentials"}, "ground_state": {"method": "r²SCAN", "program": "dft", "energy_above_hull_meV_per_atom": 93, "magnetic_order": "none"}, "notes_on_the_results": {"notes": ["The direction of the lowest principal value lies 27° from c.", "The conductivity would be 17% higher without four-phonon scattering, and unchanged in the relaxation-time approximation.", "Our own correction for the longest sound waves, which phono3py's mesh samples poorly, gives 11% of the conductivity.", "The grains' walls are taken to scatter every phonon. The conductivity in grains includes 0.30 W/(m K) of tunnelling, which was calculated again with the walls' scattering added to the modes' widths. The values by axis within one grain include tunnelling.", "Tunnelling isn't calculated again for the mean values without four-phonon scattering and with one isotope of each element, but is held at 0.30 W/(m K).", "By the fitted force constants, the lowest optical mode at Γ is 32 cm⁻¹, with 56% of its kinetic energy on Ba, 29% on As and 14% on O; and the lowest mode of the waves that double the cell, at q = (0, 1/2, 0), is 24 cm⁻¹, with 58% of its kinetic energy on Ba, 28% on As and 14% on O. Under 40 cm⁻¹ the fit can be off by tens of cm⁻¹, and can hide a weak instability. A mode can be low because its atoms are heavy, so these shares needn't show which atom is held most loosely.", "At 300 K its phonons are strongly damped. Heat then also shifts their frequencies, which is left out, and can change the value by a third or more.", "A separate calculation of its harmonic spectrum, by frozen waves, found no imaginary mode at its own wavevectors."]}, "run_times": {"this_property": ["Drawing of randomly displaced supercells: 2 s on 4 vCPUs (AMD EPYC).", "r²SCAN single point, 64 runs: from 9 s (90 atoms, 2 k-points) to 24 s (90 atoms, 2×2×2 k-mesh) on 16 vCPUs (AMD EPYC), summing to 14 min.", "r²SCAN single point, 18 runs: from 20 s to 26 s (both of those: 54 atoms, 4 k-points) on 4 vCPUs (AMD EPYC), summing to 6.7 min.", "r²SCAN DFPT permittivity and Born charges with their ground state (18 atoms, 36 k-points, further k-points of its own for the field's response): 18 s on 16 vCPUs (AMD EPYC).", "phono3py and FourPhonon, phonon Boltzmann transport with three-phonon scattering and randomly sampled four-phonon processes, after a fit of force constants to given forces (18 atoms, 441 three-phonon q-points): 5.2 min on 16 vCPUs (AMD EPYC).", "Together these used 5.6 vCPU-hours."]}}